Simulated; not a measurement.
{"formula": "Y3Ir2Ge3", "space_group": "Cmcm", "property": "surface energy and work function", "of": {"face": "(0 1 0)", "termination": "2 Y, with 2 Ge at 0.42 Å beneath it as cut"}, "method": {"name": "r²SCAN on a slab", "program": "dft", "known_error": "In our r²SCAN tests, work functions were 0.2 eV too low on average and up to 0.7 (37 faces of 16 crystals), and five elements' mean surface energies within 21% of measurement; compounds' are untested."}, "notes": ["The surface stress is rough: in our test on one face of a metal, it went from 0.8 to 1.9 N/m with the mesh and the thickness.", "The cut breaks 16.3 Y–Ge (3.14 to 3.26 Å), 16.3 Y–Y (3.61 to 3.77 Å), 6.5 Y–Ir (2.99 Å) and 3.3 Ge–Ge (2.82 Å) bonds per nm², for the two new faces together.", "The slab is bare and stoichiometric. A learned potential (PET-OMat) chose its cut and starting positions, from which r²SCAN relaxed it. A reconstruction may have been missed, and no other thickness was tried.", "The values leave out spin–orbit coupling."], "structure": {"cell": {"a": 4.296, "b": 10.48, "c": 14.302}, "sites": [["Y", "4c", 0, 0.1409, 0.25], ["Y", "8f", 0, 0.415, 0.1099], ["Ir", "8f", 0, 0.2998, 0.6019], ["Ge", "4c", 0, 0.8411, 0.25], ["Ge", "8f", 0, 0.1254, 0.0355]], "relaxed_in": "r²SCAN", "starting_structure": "a calculated one from the Materials Cloud three-dimensional crystals database, as copied in the data set Massive Atomic Diversity", "slab": {"atoms": 32, "thickness_A": 10.5, "surface_cell": {"a": 4.3, "b": 14.3, "gamma": 90.0}}}, "values": {"surface_energy_J_per_m2": 1.03, "work_function_eV": 2.99, "tensile_surface_stress_averaged_over_directions_N_per_m": 1.3, "outer_atoms_move_out_from_slab_middle_A": {"Y": -0.15}}, "ground_state": {"method": "r²SCAN", "program": "dft", "energy_above_hull_meV_per_atom": 0, "magnetic_order": "none"}, "run_times": {"this_property": ["The learned potential PET-OMat, first guess at the structure, which DFT may not use (16 atoms): 12 s on 4 vCPUs (AMD EPYC).", "The learned potential PET-OMat, screening and relaxations of candidate slabs, 4 runs: from 35 s (at most 112 atoms, 1 face) to 5.7 min (at most 112 atoms, 14 faces) on 16 vCPUs, summing to 8.7 min.", "r²SCAN relaxation in a fixed cell, 3 runs (cell with vacuum): from 35 s (32 atoms, 27 k-points, 7 steps) to 2.5 min (80 atoms, 12 k-points, 12 steps) on 16 vCPUs (AMD EPYC), summing to 3.7 min.", "r²SCAN single point, 6 runs: from 27 s (32 atoms, 52 k-points, cell with vacuum) to 2.0 min (80 atoms, 24 k-points, cell with vacuum) on 16 vCPUs (AMD EPYC), summing to 5.9 min.", "Together these used 4.9 vCPU-hours.", "These runs were for 3 cuts of its faces together."]}}